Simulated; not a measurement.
{"series": "Mo on Zn in MgZnO₂", "what_changes": "the dopant's concentration, and with it the shape of its ordered array", "about": "These values are gathered from the members' own records, and the series may have further members that aren't given here. A pair of members is compared in the methods that have both. The methods disagree on it if two put it in opposite orders, each by more than any stated margin, and it's otherwise too close to tell if one is within that margin. Signs are counted likewise. A percentage is null where the mean size is within the margin. Agreement between methods doesn't show that they're right.", "quantities": [{"quantity": "free electrons for each dopant, with holes negative", "methods_and_checks": ["Plane-wave PAW calculations in VASP 6.6.1 (our patched build) of ordered supercells with the undoped lattice, on r²SCAN's structures (with rVV10 in a layered host), with no spin–orbit coupling. Our own script unfolds their bands onto the host's."], "members": [{"member": "3.12% of the Zn sites (6.6×10²⁰ cm⁻³)", "note": "It lowers its site's symmetry to the point group 1. Another site or form lies close, and the other methods might prefer it. In r²SCAN, TASK and LAK it has a moment. In TASK its carriers are neither clearly free nor clearly bound. In TASK a band edge isn't well defined.", "r²SCAN": 1.0, "LAK": 1.0}, {"member": "6.25% of the Zn sites (1.3×10²¹ cm⁻³)", "note": "It lowers its site's symmetry to the point group 1. Another site or form lies close, and the other methods might prefer it. In HSE06, r²SCAN, TASK and LAK it has a moment. In r²SCAN its own states pin the Fermi level, so its carriers are a rough estimate, which is very sensitive to its bonds and the k-mesh. In LAK its carriers are neither clearly free nor clearly bound. In HSE06, TASK and LAK a band edge isn't well defined.", "HSE06": 0.0, "r²SCAN": 0.13, "TASK": 0.0}, {"member": "12.5% of the Zn sites (2.6×10²¹ cm⁻³)", "note": "Here the host is distorted throughout the cell, which changes its bands too. Another site or form lies close, and the other methods might prefer it. In HSE06, r²SCAN, TASK and LAK it has a moment. In HSE06, r²SCAN, TASK and LAK a band edge isn't well defined.", "HSE06": 0.0, "r²SCAN": 0.0, "TASK": 0.0, "LAK": 0.0}], "agreement": {"margin": 0.15, "all methods": {"on_each_member's_sign": {"agree": 1, "disagree": 0, "too_close_to_tell": 2}, "on_each_pair's_order": {"agree": 1, "disagree": 0, "too_close_to_tell": 1}}, "LAK against r²SCAN": {"on_each_member's_sign": {"agree": 1, "disagree": 0, "too_close_to_tell": 1}, "on_each_pair's_order": {"agree": 1, "disagree": 0}, "mean_difference": 0.0, "mean_absolute_difference_as_percent_of_the_mean_size": 0.0, "mean_absolute_difference_in_changes_between_members_as_percent_of_their_mean_size": 0.0}, "HSE06 against r²SCAN": {"on_each_member's_sign": {"agree": 0, "disagree": 0, "too_close_to_tell": 2}, "on_each_pair's_order": {"agree": 0, "disagree": 0, "too_close_to_tell": 1}, "mean_difference": -0.065, "mean_absolute_difference_as_percent_of_the_mean_size": null, "mean_absolute_difference_in_changes_between_members_as_percent_of_their_mean_size": null}, "TASK against r²SCAN": {"on_each_member's_sign": {"agree": 0, "disagree": 0, "too_close_to_tell": 2}, "on_each_pair's_order": {"agree": 0, "disagree": 0, "too_close_to_tell": 1}, "mean_difference": -0.065, "mean_absolute_difference_as_percent_of_the_mean_size": null, "mean_absolute_difference_in_changes_between_members_as_percent_of_their_mean_size": null}}}, {"quantity": "the gap between the cell's own filled and empty bands, at the undoped lattice, in eV", "methods_and_checks": ["Plane-wave PAW calculations in VASP 6.6.1 (our patched build) of ordered supercells with the undoped lattice, on r²SCAN's structures (with rVV10 in a layered host), with no spin–orbit coupling. Our own script unfolds their bands onto the host's. It's over the k-points that were run, and counts the dopant's own bands. It's negative where they overlap, and isn't given where the carriers are clearly free or a band is partly filled."], "members": [{"member": "3.12% of the Zn sites (6.6×10²⁰ cm⁻³)", "note": "It lowers its site's symmetry to the point group 1. Another site or form lies close, and the other methods might prefer it. In r²SCAN, TASK and LAK it has a moment. In TASK its carriers are neither clearly free nor clearly bound. In TASK a band edge isn't well defined."}, {"member": "6.25% of the Zn sites (1.3×10²¹ cm⁻³)", "note": "It lowers its site's symmetry to the point group 1. Another site or form lies close, and the other methods might prefer it. In HSE06, r²SCAN, TASK and LAK it has a moment. In r²SCAN its own states pin the Fermi level, so its carriers are a rough estimate, which is very sensitive to its bonds and the k-mesh. In LAK its carriers are neither clearly free nor clearly bound. In HSE06, TASK and LAK a band edge isn't well defined.", "HSE06": 0.532, "TASK": 0.679, "LAK": 0.027}, {"member": "12.5% of the Zn sites (2.6×10²¹ cm⁻³)", "note": "Here the host is distorted throughout the cell, which changes its bands too. Another site or form lies close, and the other methods might prefer it. In HSE06, r²SCAN, TASK and LAK it has a moment. In HSE06, r²SCAN, TASK and LAK a band edge isn't well defined.", "HSE06": 2.387, "r²SCAN": 1.432, "TASK": 1.526, "LAK": 1.547}], "agreement": {"margin": 0.01, "all methods": {"on_each_member's_sign": {"agree": 2, "disagree": 0}, "on_each_pair's_order": {"agree": 1, "disagree": 0}}, "TASK against HSE06": {"on_each_member's_sign": {"agree": 2, "disagree": 0}, "on_each_pair's_order": {"agree": 1, "disagree": 0}, "mean_difference": -0.357, "mean_absolute_difference_as_percent_of_the_mean_size": 34.5, "mean_absolute_difference_in_changes_between_members_as_percent_of_their_mean_size": 54.3}, "LAK against HSE06": {"on_each_member's_sign": {"agree": 2, "disagree": 0}, "on_each_pair's_order": {"agree": 1, "disagree": 0}, "mean_difference": -0.673, "mean_absolute_difference_as_percent_of_the_mean_size": 46.1, "mean_absolute_difference_in_changes_between_members_as_percent_of_their_mean_size": 18.1}}}, {"quantity": "the change in the gap between the host's band edges, at the undoped lattice, in eV", "methods_and_checks": ["Plane-wave PAW calculations in VASP 6.6.1 (our patched build) of ordered supercells with the undoped lattice, on r²SCAN's structures (with rVV10 in a layered host), with no spin–orbit coupling. Our own script unfolds their bands onto the host's. None of these functionals has the carriers' dynamical screening, which narrows a real doped crystal's gap, and only the hybrid has part of their exchange. The gap's narrowing by carriers missed our check: for Si in β-Ga₂O₃ and Zn in GaAs, HSE06 gave only about 12% of that inferred from measurements, and the meta-GGAs about 5%. For 11 isovalent dopants in tetrahedral hosts and In₂O₃, HSE06's change of gap, with the lattice free, always had the measured sign, and a median error of 0.02 eV, or 18% (15 to 34% in the meta-GGAs). It missed our check on the differences between one host's dopants. The array's shape matters. For 147 dopants in two shapes of cell, scaled to one concentration, r²SCAN's change of gap differed by a median of 0.012 eV (28% of it), and for one in ten by over 0.04 eV, or more than its own size. The edges are the host's own, at Γ and at Γ, and each is the mean of any states that the dopant splits, at one k-point of the cell. Its own states, a split-off one or another valley may lie further into the gap."], "members": [{"member": "3.12% of the Zn sites (6.6×10²⁰ cm⁻³)", "note": "It lowers its site's symmetry to the point group 1. Another site or form lies close, and the other methods might prefer it. In r²SCAN, TASK and LAK it has a moment. In TASK its carriers are neither clearly free nor clearly bound. In TASK a band edge isn't well defined.", "r²SCAN": -0.074, "LAK": 0.036}, {"member": "6.25% of the Zn sites (1.3×10²¹ cm⁻³)", "note": "It lowers its site's symmetry to the point group 1. Another site or form lies close, and the other methods might prefer it. In HSE06, r²SCAN, TASK and LAK it has a moment. In r²SCAN its own states pin the Fermi level, so its carriers are a rough estimate, which is very sensitive to its bonds and the k-mesh. In LAK its carriers are neither clearly free nor clearly bound. In HSE06, TASK and LAK a band edge isn't well defined.", "r²SCAN": -0.108}, {"member": "12.5% of the Zn sites (2.6×10²¹ cm⁻³)", "note": "Here the host is distorted throughout the cell, which changes its bands too. Another site or form lies close, and the other methods might prefer it. In HSE06, r²SCAN, TASK and LAK it has a moment. In HSE06, r²SCAN, TASK and LAK a band edge isn't well defined."}]}, {"quantity": "the change in the gap once the lattice is free, in eV", "methods_and_checks": ["Plane-wave PAW calculations in VASP 6.6.1 (our patched build) of ordered supercells with the undoped lattice, on r²SCAN's structures (with rVV10 in a layered host), with no spin–orbit coupling. Our own script unfolds their bands onto the host's. None of these functionals has the carriers' dynamical screening, which narrows a real doped crystal's gap, and only the hybrid has part of their exchange. The gap's narrowing by carriers missed our check: for Si in β-Ga₂O₃ and Zn in GaAs, HSE06 gave only about 12% of that inferred from measurements, and the meta-GGAs about 5%. For 11 isovalent dopants in tetrahedral hosts and In₂O₃, HSE06's change of gap, with the lattice free, always had the measured sign, and a median error of 0.02 eV, or 18% (15 to 34% in the meta-GGAs). It missed our check on the differences between one host's dopants. The array's shape matters. For 147 dopants in two shapes of cell, scaled to one concentration, r²SCAN's change of gap differed by a median of 0.012 eV (28% of it), and for one in ten by over 0.04 eV, or more than its own size. The edges are the host's own, at Γ and at Γ, and each is the mean of any states that the dopant splits, at one k-point of the cell. Its own states, a split-off one or another valley may lie further into the gap. To that is added the undoped host's change of gap, in r²SCAN, under the strain that would free the doped cell."], "members": [{"member": "3.12% of the Zn sites (6.6×10²⁰ cm⁻³)", "note": "It lowers its site's symmetry to the point group 1. Another site or form lies close, and the other methods might prefer it. In r²SCAN, TASK and LAK it has a moment. In TASK its carriers are neither clearly free nor clearly bound. In TASK a band edge isn't well defined.", "r²SCAN": -0.077, "LAK": 0.033}, {"member": "6.25% of the Zn sites (1.3×10²¹ cm⁻³)", "note": "It lowers its site's symmetry to the point group 1. Another site or form lies close, and the other methods might prefer it. In HSE06, r²SCAN, TASK and LAK it has a moment. In r²SCAN its own states pin the Fermi level, so its carriers are a rough estimate, which is very sensitive to its bonds and the k-mesh. In LAK its carriers are neither clearly free nor clearly bound. In HSE06, TASK and LAK a band edge isn't well defined.", "r²SCAN": -0.136}, {"member": "12.5% of the Zn sites (2.6×10²¹ cm⁻³)", "note": "Here the host is distorted throughout the cell, which changes its bands too. Another site or form lies close, and the other methods might prefer it. In HSE06, r²SCAN, TASK and LAK it has a moment. In HSE06, r²SCAN, TASK and LAK a band edge isn't well defined."}]}, {"quantity": "the Fermi level's depth into the conduction band, in eV", "methods_and_checks": ["Plane-wave PAW calculations in VASP 6.6.1 (our patched build) of ordered supercells with the undoped lattice, on r²SCAN's structures (with rVV10 in a layered host), with no spin–orbit coupling. Our own script unfolds their bands onto the host's. The rise of the absorption edge, or of the Fermi level over the valence edge, missed our check: for 10 donors in oxides and GaN, HSE06's was always above the measured one, by a median of 0.24 eV, or 82%, and the meta-GGAs' by 0.23 to 0.29 eV. It had the right order in 39 of the 41 pairs of one lab's samples that differ by over 0.05 eV. Between two shapes of cell, for 120 donors and acceptors in r²SCAN, the dopant's effect on the Fermi level differed by a median of 0.006 eV (2% of its depth), and for one in ten by over 0.04 eV (9%). Its effect on the mass differed by under 4% of the mass for nine in ten."], "members": [{"member": "3.12% of the Zn sites (6.6×10²⁰ cm⁻³)", "note": "It lowers its site's symmetry to the point group 1. Another site or form lies close, and the other methods might prefer it. In r²SCAN, TASK and LAK it has a moment. In TASK its carriers are neither clearly free nor clearly bound. In TASK a band edge isn't well defined.", "r²SCAN": 0.802, "LAK": 0.685}, {"member": "6.25% of the Zn sites (1.3×10²¹ cm⁻³)", "note": "It lowers its site's symmetry to the point group 1. Another site or form lies close, and the other methods might prefer it. In HSE06, r²SCAN, TASK and LAK it has a moment. In r²SCAN its own states pin the Fermi level, so its carriers are a rough estimate, which is very sensitive to its bonds and the k-mesh. In LAK its carriers are neither clearly free nor clearly bound. In HSE06, TASK and LAK a band edge isn't well defined.", "r²SCAN": 0.409}]}, {"quantity": "the rise of the vertical absorption edge with electrons, at the undoped lattice, in eV", "methods_and_checks": ["Plane-wave PAW calculations in VASP 6.6.1 (our patched build) of ordered supercells with the undoped lattice, on r²SCAN's structures (with rVV10 in a layered host), with no spin–orbit coupling. Our own script unfolds their bands onto the host's. None of these functionals has the carriers' dynamical screening, which narrows a real doped crystal's gap, and only the hybrid has part of their exchange. The rise of the absorption edge, or of the Fermi level over the valence edge, missed our check: for 10 donors in oxides and GaN, HSE06's was always above the measured one, by a median of 0.24 eV, or 82%, and the meta-GGAs' by 0.23 to 0.29 eV. It had the right order in 39 of the 41 pairs of one lab's samples that differ by over 0.05 eV."], "members": [{"member": "3.12% of the Zn sites (6.6×10²⁰ cm⁻³)", "note": "It lowers its site's symmetry to the point group 1. Another site or form lies close, and the other methods might prefer it. In r²SCAN, TASK and LAK it has a moment. In TASK its carriers are neither clearly free nor clearly bound. In TASK a band edge isn't well defined.", "r²SCAN": 0.731, "LAK": 0.722}, {"member": "6.25% of the Zn sites (1.3×10²¹ cm⁻³)", "note": "It lowers its site's symmetry to the point group 1. Another site or form lies close, and the other methods might prefer it. In HSE06, r²SCAN, TASK and LAK it has a moment. In r²SCAN its own states pin the Fermi level, so its carriers are a rough estimate, which is very sensitive to its bonds and the k-mesh. In LAK its carriers are neither clearly free nor clearly bound. In HSE06, TASK and LAK a band edge isn't well defined.", "r²SCAN": 0.295}]}, {"quantity": "the lattice's mean linear strain over the dopants' density, in Å³", "methods_and_checks": [{"for": ["3.12% of the Zn sites (6.6×10²⁰ cm⁻³)", "12.5% of the Zn sites (2.6×10²¹ cm⁻³)"], "about": "r²SCAN in VASP 6.6.1 (our patched build): the stress of an ordered supercell, relaxed at the undoped lattice, over the host's stiffness. Against measured lattices, for 17 dopants in Si, Ge, diamond, GaAs, GaSb and two oxides, the median error in the strain over the dopants' density was 0.25 Å³, or 9%, with every sign right, which passed our check. In those oxides, Nb's in SrTiO₃ was 1% too large, and Sn's in In₂O₃ 37% too small. It has no layered host."}, {"for": ["6.25% of the Zn sites (1.3×10²¹ cm⁻³)"], "about": "r²SCAN in VASP 6.6.1 (our patched build): the stress of an ordered supercell, relaxed at the undoped lattice, over the host's stiffness. Against measured lattices, for 17 dopants in Si, Ge, diamond, GaAs, GaSb and two oxides, the median error in the strain over the dopants' density was 0.25 Å³, or 9%, with every sign right, which passed our check. In those oxides, Nb's in SrTiO₃ was 1% too large, and Sn's in In₂O₃ 37% too small. It has no layered host. "}], "members": [{"member": "3.12% of the Zn sites (6.6×10²⁰ cm⁻³)", "note": "It lowers its site's symmetry to the point group 1. Another site or form lies close, and the other methods might prefer it. In r²SCAN, TASK and LAK it has a moment. In TASK its carriers are neither clearly free nor clearly bound. In TASK a band edge isn't well defined.", "r²SCAN": 2.66}, {"member": "6.25% of the Zn sites (1.3×10²¹ cm⁻³)", "note": "It lowers its site's symmetry to the point group 1. Another site or form lies close, and the other methods might prefer it. In HSE06, r²SCAN, TASK and LAK it has a moment. In r²SCAN its own states pin the Fermi level, so its carriers are a rough estimate, which is very sensitive to its bonds and the k-mesh. In LAK its carriers are neither clearly free nor clearly bound. In HSE06, TASK and LAK a band edge isn't well defined.", "r²SCAN": 2.23}, {"member": "12.5% of the Zn sites (2.6×10²¹ cm⁻³)", "note": "Here the host is distorted throughout the cell, which changes its bands too. Another site or form lies close, and the other methods might prefer it. In HSE06, r²SCAN, TASK and LAK it has a moment. In HSE06, r²SCAN, TASK and LAK a band edge isn't well defined.", "r²SCAN": 2.36}]}]}